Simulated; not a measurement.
{"material": "amorphous SiO₂/largely crystalline HfO₂ with an oxide layer of 75% Ba and 25% Pb", "family": "dipole layers between amorphous silica and largely crystalline hafnia", "design": {"dopant": "Pb", "codopant": "Ba", "share": 75}, "added_cations_1e14_per_cm2": {"Ba": 5.44, "Pb": 1.81}, "method": "Learned potentials made this structure. NEP89 quenched the two films, and PET-MAD relaxed them, and then, with every mass set to 25 u, melted the middle of the stack at 5000 K, held it at 3200 K for 4.5 ps, cooled it to 1400 K in 9 ps and then to 100 K, and relaxed it. r²SCAN at 500 eV (PAW, Γ point, dipole correction) then relaxed it for up to 12 steps, towards 0.12 eV/Å. Atoms tagged 0 stayed where the potentials put them, and those tagged 2 moved as one body. The undoped stacks' and crystalline oxides' values were calculated beforehand in the DFT code, with the same PAW files. A threshold shift is the vacuum step of a blank, which is the same stack with a layer of HfO₂, less this stack's.", "check_against_measurements": "This method missed its check: for six elements, differences between mean shifts were 0.32 V off, where 0.25 was allowed and predicting no change gives 0.44. That supports a large change's direction, and not its size. The other quantities are unchecked. No measured shift was compared for Ba. No measured shift was compared for Pb.", "limits": "There is no silicon channel, gate metal or fixed charge, and the layer was put at the interface by hand. The potentials have no explicit long-range electrostatics. PET-MAD's energies favour large dipoles more than r²SCAN's do, so it probably exaggerates differences between layers. The slab's free faces can set its gap. The melt's height is fixed by an assumed volume for each oxide, which the added thickness mostly repeats.", "note": "This is one small glass. Its step scatters from glass to glass by 0.6 to 1.2 V, depending on the layer, so only the mean of many is a prediction. A state's shares are as the DFT code divides it among the atoms, and another division would give other shares.", "zero_of_the_shifts": "The blank only adds HfO₂ to HfO₂, which should shift nothing, yet its vacuum step lies 0.26 ± 0.05 V from that of the stack with no layer, for an unknown cause. So the zero of these shifts is unsure by about that much, and those from the blank were mostly more negative than the measured ones.", "threshold_shift_of_all_cells_V": {"mean": -1.368, "standard_error": 0.085, "cells": 128, "mean_from_the_stack_with_no_layer": -1.103}, "r2SCAN": {"vacuum_step_hafnia_less_silica_eV": -0.516, "slab_gap_eV": 3.58, "highest_filled_state_shares": {"Si": 0.0, "O": 0.94, "Hf": 0.06, "Ba": 0.0, "Pb": 0.0}, "lowest_empty_state_shares": {"Si": 0.02, "O": 0.42, "Hf": 0.07, "Ba": 0.09, "Pb": 0.39}, "threshold_shift_V": -1.416, "largest_force_left_eV_per_angstrom": 0.136, "dopants": {"Ba": {"effective_coordination_number": 5.23, "oxygen_bond_angstrom": 2.705, "share_of_its_oxygens_on_Si": 0.68, "share_of_its_oxygens_on_Hf": 0.5}, "Pb": {"effective_coordination_number": 4.03, "oxygen_bond_angstrom": 2.413, "share_of_its_oxygens_on_Si": 0.38, "share_of_its_oxygens_on_Hf": 0.75}}, "Si_O_Si_bridges": 41, "oxygens_on_one_Si": 14, "O_O_bonds": 0}, "structure_from_the_learned_potentials": {"cell_angstrom": [10.5, 10.5, 30.0], "elements": "Si O O O O Si Si O O O Si O Si O O Si Si O Si Si O O O O O O O Si O O Si O O O O O O O Si O Si Si O O Si O Si O O O O Si O O O O Si O O O Si O O Si O O Si O O Si Si Si O Hf Hf O O O O O O O O Hf O Hf O O O O O Hf O Hf O Hf O O O O O Hf Hf O O Hf Hf O O O O O Hf Hf O O O O Hf Hf O O O O Hf Hf O O O O Hf Hf O O Hf Hf O Hf Hf O O O Hf O Ba Pb Ba O O Pb O O Ba O Ba O O Ba O Ba", "tags": "0000010110110111001010101011001011000011011001010110110111100001101001002212221211111122212121211221211122121112221111221221121112222221122122111111111111111111", "positions_angstrom": [[2.89, 8.423, 5.932], [7.888, 6.806, 6.28], [8.286, 2.009, 7.258], [9.665, 8.575, 5.784], [4.387, 8.602, 5.356], [7.739, 3.237, 16.879], [6.776, 9.222, 8.813], [4.032, 3.403, 10.014], [3.321, 5.262, 13.227], [8.072, 8.752, 7.949], [6.632, 0.675, 11.214], [1.56, 7.576, 14.636], [1.938, 3.24, 6.999], [6.72, 6.996, 12.336], [6.36, 7.952, 9.807], [8.739, 4.947, 9.942], [1.843, 8.073, 8.473], [3.144, 2.26, 6.519], [6.248, 6.668, 10.812], [1.388, 6.0, 6.473], [6.031, 2.142, 10.724], [4.971, 0.527, 5.766], [9.73, 5.604, 11.029], [1.742, 9.541, 5.574], [9.17, 3.318, 10.055], [8.966, 5.626, 8.468], [8.551, 5.611, 13.394], [9.934, 5.938, 12.601], [0.643, 9.047, 7.932], [0.4, 2.81, 6.694], [10.394, 2.169, 10.208], [2.182, 4.626, 6.236], [10.433, 1.084, 11.435], [6.461, 2.444, 16.34], [7.006, 9.18, 5.521], [5.868, 2.868, 6.211], [1.496, 6.551, 8.005], [10.315, 5.756, 6.176], [1.314, 8.089, 13.105], [7.204, 5.405, 10.368], [8.16, 8.385, 6.355], [6.958, 5.937, 13.62], [1.11, 9.683, 13.038], [10.125, 0.452, 6.304], [8.85, 5.644, 6.844], [1.229, 2.996, 10.728], [0.329, 9.528, 6.394], [2.11, 8.332, 9.974], [4.987, 1.571, 8.27], [7.76, 0.899, 12.28], [2.608, 7.541, 12.278], [9.874, 1.693, 7.276], [7.04, 10.488, 9.75], [0.634, 1.516, 14.014], [2.157, 7.042, 5.496], [2.581, 1.153, 12.17], [1.091, 0.813, 12.655], [2.38, 5.298, 10.734], [10.356, 7.504, 12.64], [5.635, 9.435, 7.686], [4.702, 1.822, 6.678], [6.578, 3.609, 8.572], [3.113, 8.473, 7.549], [3.27, 6.117, 11.841], [0.545, 5.062, 13.368], [1.97, 3.516, 8.584], [2.432, 3.854, 10.057], [10.328, 1.296, 8.76], [8.047, 4.34, 6.38], [5.412, 2.754, 9.381], [7.188, 3.207, 7.102], [5.518, 9.542, 6.073], [3.598, 2.141, 22.816], [0.097, 0.671, 24.209], [1.756, 7.455, 18.558], [7.093, 2.14, 22.821], [5.342, 4.628, 24.586], [5.348, 7.069, 24.637], [5.366, 8.612, 21.04], [5.349, 9.878, 24.582], [10.466, 7.099, 17.48], [3.087, 4.139, 15.726], [2.6, 6.313, 17.057], [3.637, 9.538, 20.452], [5.893, 9.809, 16.284], [8.977, 2.37, 19.25], [0.094, 4.668, 22.629], [0.092, 7.392, 22.824], [0.103, 9.92, 22.625], [8.321, 0.394, 15.147], [1.85, 9.875, 24.58], [1.844, 5.542, 14.856], [3.595, 4.669, 22.63], [3.553, 2.378, 20.341], [0.095, 2.143, 22.823], [2.048, 4.43, 17.675], [7.858, 6.678, 17.818], [3.596, 7.39, 22.826], [8.843, 4.628, 24.584], [1.866, 8.532, 20.968], [7.1, 7.388, 22.818], [0.465, 10.118, 20.539], [0.245, 4.758, 20.532], [8.806, 9.536, 17.352], [1.85, 1.816, 24.632], [3.598, 0.67, 24.207], [9.389, 5.407, 17.494], [8.842, 7.072, 24.644], [9.514, 6.203, 19.822], [7.51, 1.006, 19.18], [6.899, 8.796, 18.987], [3.602, 9.914, 22.626], [7.096, 5.922, 24.213], [8.844, 3.258, 23.111], [0.04, 3.929, 18.615], [5.16, 3.335, 20.982], [3.261, 3.136, 18.546], [0.439, 9.018, 18.88], [7.094, 0.673, 24.212], [8.845, 8.508, 23.109], [9.046, 3.504, 20.917], [1.843, 4.624, 24.585], [8.85, 9.881, 24.577], [1.797, 5.672, 19.441], [7.44, 0.386, 16.884], [1.845, 8.506, 23.108], [6.523, 6.818, 14.889], [2.322, 0.603, 20.455], [4.953, 0.595, 20.219], [5.343, 1.821, 24.639], [5.345, 3.26, 23.111], [5.348, 8.506, 23.11], [1.839, 7.067, 24.638], [7.096, 9.918, 22.628], [0.091, 5.92, 24.214], [6.794, 10.09, 20.462], [10.41, 1.167, 19.537], [1.846, 3.258, 23.109], [3.593, 5.92, 24.216], [1.824, 3.374, 21.007], [8.844, 1.821, 24.638], [7.097, 4.666, 22.63], [8.944, 8.143, 18.769], [6.175, 4.511, 13.723], [3.498, 10.233, 10.248], [5.373, 4.907, 15.94], [8.856, 2.645, 13.772], [3.408, 8.623, 18.658], [5.42, 10.348, 11.873], [5.527, 7.967, 17.366], [7.728, 3.952, 18.366], [8.301, 4.434, 15.966], [0.225, 10.15, 15.883], [8.89, 2.088, 17.136], [6.647, 5.437, 20.293], [8.884, 9.162, 20.721], [0.555, 4.77, 16.225], [4.185, 2.666, 13.393], [4.683, 6.299, 11.023], [6.846, 9.317, 13.814]]}, "structure_after_r2SCAN": {"cell_angstrom": [10.5, 10.5, 30.0], "elements": "Si O O O O Si Si O O O Si O Si O O Si Si O Si Si O O O O O O O Si O O Si O O O O O O O Si O Si Si O O Si O Si O O O O Si O O O O Si O O O Si O O Si O O Si O O Si Si Si O Hf Hf O O O O O O O O Hf O Hf O O O O O Hf O Hf O Hf O O O O O Hf Hf O O Hf Hf O O O O O Hf Hf O O O O Hf Hf O O O O Hf Hf O O O O Hf Hf O O Hf Hf O Hf Hf O O O Hf O Ba Pb Ba O O Pb O O Ba O Ba O O Ba O Ba", "tags": "0000010110110111001010101011001011000011011001010110110111100001101001002212221211111122212121211221211122121112221111221221121112222221122122111111111111111111", "positions_angstrom": [[2.89, 8.423, 5.932], [7.888, 6.806, 6.28], [8.286, 2.009, 7.258], [9.665, 8.575, 5.784], [4.387, 8.602, 5.356], [8.565, 3.192, 16.756], [6.776, 9.222, 8.813], [4.074, 3.46, 9.984], [3.659, 5.24, 13.033], [8.072, 8.752, 7.949], [6.816, 0.78, 11.231], [1.995, 7.608, 14.492], [1.938, 3.24, 6.999], [6.795, 6.981, 12.328], [6.459, 7.949, 9.821], [8.914, 4.959, 9.956], [1.843, 8.073, 8.473], [3.144, 2.26, 6.519], [6.416, 6.63, 10.793], [1.388, 6.0, 6.473], [6.019, 2.144, 10.724], [4.971, 0.527, 5.766], [9.977, 5.652, 10.954], [1.742, 9.541, 5.574], [9.275, 3.33, 10.061], [8.966, 5.626, 8.468], [8.868, 5.824, 13.282], [10.274, 6.058, 12.507], [0.643, 9.047, 7.932], [0.4, 2.81, 6.694], [10.484, 2.155, 10.195], [2.182, 4.626, 6.236], [10.695, 1.015, 11.36], [7.277, 2.331, 16.363], [7.006, 9.18, 5.521], [5.868, 2.868, 6.211], [1.496, 6.551, 8.005], [10.315, 5.756, 6.176], [1.689, 8.156, 13.002], [7.396, 5.384, 10.428], [8.16, 8.385, 6.355], [7.26, 5.945, 13.57], [1.596, 9.765, 12.932], [10.125, 0.452, 6.304], [8.85, 5.644, 6.844], [1.247, 3.09, 10.761], [0.329, 9.528, 6.394], [2.065, 8.321, 9.979], [4.987, 1.571, 8.27], [8.13, 1.152, 11.997], [2.985, 7.587, 12.15], [9.874, 1.693, 7.276], [6.974, 10.487, 9.759], [1.368, 1.723, 13.698], [2.157, 7.042, 5.496], [2.92, 1.112, 11.622], [1.533, 0.846, 12.369], [2.475, 5.354, 10.653], [10.711, 7.632, 12.513], [5.635, 9.435, 7.686], [4.702, 1.822, 6.678], [6.578, 3.609, 8.572], [3.113, 8.473, 7.549], [3.487, 6.106, 11.681], [0.902, 5.226, 13.287], [1.97, 3.516, 8.584], [2.472, 3.873, 10.041], [10.328, 1.296, 8.76], [8.047, 4.34, 6.38], [5.414, 2.744, 9.37], [7.188, 3.207, 7.102], [5.518, 9.542, 6.073], [4.59, 2.147, 22.538], [1.09, 0.677, 23.931], [2.662, 7.425, 18.181], [8.086, 2.147, 22.543], [6.335, 4.634, 24.308], [6.341, 7.076, 24.359], [6.356, 8.599, 20.726], [6.342, 9.884, 24.304], [11.309, 7.035, 17.223], [3.696, 4.005, 15.469], [3.35, 6.248, 16.632], [4.598, 9.51, 20.151], [6.867, 9.643, 16.003], [9.983, 2.35, 19.024], [1.087, 4.675, 22.351], [1.084, 7.398, 22.546], [1.095, 9.926, 22.347], [9.091, 0.498, 14.946], [2.842, 9.881, 24.302], [2.399, 5.592, 14.705], [4.587, 4.676, 22.352], [4.516, 2.358, 20.051], [1.088, 2.15, 22.545], [2.842, 4.342, 17.428], [8.708, 6.736, 17.582], [4.588, 7.396, 22.548], [9.836, 4.634, 24.306], [2.834, 8.549, 20.718], [8.092, 7.394, 22.54], [1.441, 10.09, 20.256], [1.206, 4.768, 20.285], [9.826, 9.569, 17.027], [2.842, 1.823, 24.354], [4.591, 0.677, 23.929], [10.189, 5.388, 17.322], [9.834, 7.079, 24.366], [10.408, 6.135, 19.526], [8.461, 1.074, 18.999], [7.875, 9.03, 18.567], [4.594, 9.921, 22.348], [8.088, 5.928, 23.935], [9.836, 3.264, 22.833], [0.978, 3.872, 18.41], [6.114, 3.325, 20.683], [4.157, 3.099, 18.232], [1.383, 8.958, 18.615], [8.087, 0.679, 23.934], [9.838, 8.514, 22.831], [10.076, 3.458, 20.688], [2.836, 4.631, 24.307], [9.842, 9.887, 24.299], [2.732, 5.675, 19.118], [8.272, 0.299, 16.737], [2.837, 8.512, 22.83], [6.898, 6.774, 14.883], [3.278, 0.587, 20.166], [5.893, 0.586, 19.91], [6.336, 1.828, 24.361], [6.337, 3.266, 22.833], [6.341, 8.512, 22.832], [2.832, 7.073, 24.36], [8.089, 9.924, 22.35], [1.083, 5.927, 23.936], [7.743, 10.119, 20.196], [11.386, 1.065, 19.12], [2.839, 3.265, 22.831], [4.585, 5.926, 23.938], [2.809, 3.39, 20.721], [9.836, 1.827, 24.36], [8.089, 4.672, 22.352], [9.871, 8.2, 18.458], [6.602, 4.46, 13.655], [3.96, 9.7, 10.437], [5.932, 4.594, 15.904], [9.415, 2.741, 13.597], [4.29, 8.588, 18.372], [5.807, 10.45, 12.16], [6.493, 7.784, 17.076], [8.668, 3.931, 18.23], [8.998, 4.408, 15.801], [1.136, 10.712, 15.861], [9.794, 2.097, 16.914], [7.507, 5.472, 20.053], [9.837, 9.154, 20.426], [1.246, 4.644, 16.038], [4.424, 2.636, 13.078], [4.852, 6.24, 10.806], [7.809, 9.322, 13.584]]}, "run_times": ["melt and quench of 2 cells with the learned potential PET-MAD, 64 runs (160 atoms): 2,989 to 5,808 s each on 4 vCPUs (AMD EPYC, Intel Xeon).", "r²SCAN relaxation, 128 runs (160 atoms): 133 to 1,210 s each on 16 vCPUs (AMD EPYC, Intel Xeon).", "HSE06 single point, 4 runs (160 atoms): 426 to 1,100 s each on 16 vCPUs (AMD EPYC, Intel Xeon)."]}